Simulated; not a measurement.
{"formula": "Sc6Sb2Te3Se", "space_group": "C2/m", "property": "electric field gradients and quadrupole couplings", "method": {"name": "r²SCAN", "program": "dft", "known_error": "In our tests on 74 crystals, 83 quadrupole couplings of various elements lay typically 10% from the measured ones, and within 25% four times in five, though small ones can be far off."}, "notes": ["The gradients are for atoms at rest. Vzz is the tensor's principal value of largest size. A coupling is the size of eQVzz/h, for the isotope's tabulated quadrupole moment Q (Stone, IAEA, INDC(NDS)-0833, 2021). A site's number counts its element's sites in the structure's order.", "Spin–orbit coupling is left out, which can move the gradients at and beside Sb and Te. In our tests it moved some heavy elements' by next to nothing, and Bi's in Bi₂Se₃ by over half."], "caution": "Some of these results are doubtful; see the notes after them.", "values": {"sites": {"Sc1": {"Vzz_1e21_V_per_m2": 1.32, "asymmetry": 0.23, "isotope": "45Sc", "quadrupole_coupling_size_MHz": 7.04, "highest_NQR_line_MHz": 1.5}, "Sc2": {"Vzz_1e21_V_per_m2": 0.21, "asymmetry": 0.74, "isotope": "45Sc", "quadrupole_coupling_size_MHz": 1.11, "highest_NQR_line_MHz": 0.224}, "Sc3": {"Vzz_1e21_V_per_m2": -1.32, "asymmetry": 0.22, "isotope": "45Sc", "quadrupole_coupling_size_MHz": 7.01, "highest_NQR_line_MHz": 1.5}, "Sb": {"Vzz_1e21_V_per_m2": 1.47, "asymmetry": 0.23, "Vzz_axis": "towards a neighbouring Sc", "isotope": "121Sb", "quadrupole_coupling_size_MHz": 19.4, "highest_NQR_line_MHz": 5.75}, "Te1": {"Vzz_1e21_V_per_m2": 5.08, "asymmetry": 0.55}, "Te2": {"Vzz_1e21_V_per_m2": 3.18, "asymmetry": 0.37}, "Se": {"Vzz_1e21_V_per_m2": 2.52, "asymmetry": 0.81}}}, "structure": {"cell": {"a": 18.011, "b": 4.103, "c": 8.245, "beta": 103.62}, "sites": [["Sc", "4i", 0.1532, 0, 0.5825], ["Sc", "4i", 0.1671, 0, 0.0744], ["Sc", "4i", 0.4983, 0, 0.278], ["Sb", "4i", 0.3333, 0, 0.1688], ["Te", "2a", 0, 0, 0], ["Te", "4i", 0.3313, 0, 0.665], ["Se", "2c", 0, 0, 0.5]], "relaxed_in": "r²SCAN", "starting_structure": "a calculated one from the Alexandria database"}, "ground_state": {"method": "r²SCAN", "program": "dft", "energy_above_hull_meV_per_atom": 49, "magnetic_order": "none"}, "notes_on_the_results": {"notes": ["By Löwdin's projections, Sb's p orbital along the axis of Vzz holds 1.38 electrons, and the two across it 1.38 each on average. These counts move charge from anions to cations, so they compare only between sites with like neighbours, and to about 0.03 electron. In our tests an imbalance of under 0.2 electron followed the gradient poorly.", "At Sc1, Sc2, Sc3, Te1, Te2 and Se, a coarser mesh of k-points may change the gradient by up to a quarter, or by 0.04 × 10²¹ V/m² where it is small.", "Where the asymmetry is near 1, Vzz's sign and axis say little."]}, "run_times": {"this_property": ["r²SCAN single point with electric field gradients, 2 runs (12 atoms): 11 s (288 k-points) and 29 s (756 k-points) on 16 vCPUs (AMD EPYC).", "r²SCAN single point (12 atoms, 288 k-points): 16 s on 16 vCPUs (AMD EPYC).", "Together these used 15 vCPU-minutes."]}}